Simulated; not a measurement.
{"formula": "Tl3TaS4", "space_group": "I-43m", "property": "relaxed structure and ground state", "method": {"name": "PBE0", "program": "dft", "in_general": "The crystal is relaxed with density functional theory in a plane-wave PAW code, using PBE0, a hybrid functional with a quarter of exact exchange, with spin. DFT starts from a learned potential's guess (PET-MAD or PET-OMat) where that lies near the starting structure, and from the starting structure too where the guess goes far. A few collinear magnetic orders are tried wherever a moment survives, and the relaxation keeps the starting symmetry unless such an order lowers it. All this is at 0 K, for perfectly ordered crystals, without zero-point energy, spin–orbit coupling, a Hubbard U or long-range dispersion forces. Here r²SCAN relaxes each crystal first and searches its magnetic orders. PBE0 then relaxes it again on a coarser k-mesh, and its energy is corrected to the usual mesh by the change that r²SCAN shows between the two. In HSE06, where we tested it, that leaves an error of about 2 meV per atom in an insulator, and up to 20 in a metal. Where both functionals give a crystal no moments and a gap of over 0.15 eV, and r²SCAN shows that the coarser mesh displaces its structure, that is corrected in the same way.", "caveats": ["Spin–orbit coupling, which is left out, may narrow this gap. In our tests on 202 insulators with thallium, pooled over methods from PBE and r²SCAN to hybrids and G₀W₀, it took 0.15 eV off the gap in the median, and up to 1.0."]}, "structure": {"cell": {"a": 7.797}, "sites": [["Tl", "6b", 0, 0.5, 0.5], ["Ta", "2a", 0, 0, 0], ["S", "8c", 0.1684, 0.1684, 0.1684]], "relaxed_in": "PBE0", "starting_structure": "a measured one from the Crystallography Open Database", "before_relaxation": {"space_group": "I-43m", "cell": {"a": 7.67}, "sites": [["Tl", "6b", 0, 0.5, 0.5], ["Ta", "2a", 0, 0, 0], ["S", "8c", 0.18, 0.18, 0.18]]}}, "values": {"volume_Å3_per_atom": 29.63, "density_g_per_cm3": 6.46, "formation_energy_eV_per_atom": -0.776, "band_gap_eV": 3.96, "least_direct_gap_eV": 4.1, "magnetic_order": "none"}, "measured": ["Measured at an unlisted temperature: a = 7.670 Å (Crevecoeur, Acta Crystallographica 17, 757, 1964; COD 2310548). The relaxed volume is 5.0% larger. In the measured cell, the relaxed fractional coordinates put every atom within 0.16 Å of its measured place."], "notes_on_the_results": {"notes": ["Relaxed Tl₃TaS₄: space group I-43m, 8 atoms in the primitive cell, 29.63 Å³ per atom, 6.46 g/cm³", "Neighbours: Tl has 4 S at 3.18 Å [TlS₄, with angles of 71 and 131°]. Ta has 4 S at 2.27 Å [TaS₄ tetrahedron]. S has 1 Ta at 2.27 Å and 3 Tl at 3.18 Å. The shortest Tl–Tl distance is 3.90 Å and Tl–Ta 3.90 Å.", "Formation energy: −0.776 eV per atom, from hcp Tl (space group P6_3/mmc), bcc Ta (space group Im-3m) and orthorhombic S₈ (space group Fddd).", "Magnetism: no moments.", "r²SCAN had relaxed the crystal to 29.06 Å³ per atom.", "Band gap (PBE0): 3.96 eV, indirect, from N to H. The least direct gap is 4.10 eV, at N. Spin–orbit coupling, which is left out, may narrow this gap. In our tests on 202 insulators with thallium, pooled over methods from PBE and r²SCAN to hybrids and G₀W₀, it took 0.15 eV off the gap in the median, and up to 1.0. On this structure r²SCAN's gap is 2.89 eV, and its least direct gap is 2.99 eV."]}, "run_times": {"this_calculation": ["r²SCAN single point, 3 runs (8 atoms): from 4 s (3×3×3 k-mesh) to 7 s (4×4×4 k-mesh, spin-polarised) on 4 vCPUs, summing to 17 s.", "r²SCAN relaxation, 2 runs (8 atoms): 7 s (4×4×4 k-mesh, 4 steps) and 9 s (6×6×6 k-mesh, 2 steps) on 4 vCPUs (Intel Xeon 6975P-C).", "PBE0 relaxation (8 atoms, 3×3×3 k-mesh, 5 steps): 26 s on 16 vCPUs (Intel Xeon).", "r²SCAN single point with band energies, 2 runs (8 atoms, 32 k-points): 6 s (bands at 19 k-points) and 12 s (bands at 8 k-points) on 4 vCPUs.", "PBE0 single point (8 atoms, 32 k-points): 15 s on 16 vCPUs (AMD EPYC).", "Together these used 14 vCPU-minutes."]}}